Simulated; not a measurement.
{"formula": "CaNiP2O7", "space_group": "P-1", "property": "infrared spectrum", "method": {"name": "r²SCAN+U (U = 2.4 eV on Ni), from the harmonic vibrations at Γ and the Born charges, with those charges from Berry phases, and with the electronic permittivity in HSE06", "program": "dft", "known_error": "In our tests of r²SCAN on 200 measured infrared and Raman lines of 41 crystals, half of the frequencies were within 1.6% and nine in ten within 7%, soft ones worst, but no intensity was compared with a measurement; none of those tests was on a magnet."}, "notes": ["In our tests HSE06's electronic permittivity was 5% below the measured one in MnO, and 7 to 25% below PBEsol+U's in four oxides.", "By symmetry, the optical modes are 33Ag, seen in Raman spectra alone; and 30Au, seen in infrared spectra alone.", "Only a few kinds of bond are examined in naming a mode's motion, so it may also stretch others.", "The lines are at their harmonic, transverse frequencies. Stability away from Γ wasn't calculated. Intensities are areas, averaged over directions and for a mole of the formula as it's written. A relative one has the largest as 100, and is null where symmetry forbids the line. Only the main shares of the kinetic energy are given.", "The remaining notes are on the crystal's structure and ground state.", "In our tests on oxides of divalent Mn or Ni, the gap in r²SCAN with a U was mostly too narrow, by up to 1.8 eV.", "r²SCAN+U can choose the wrong magnetic order, or give one to a crystal that really has none."], "caution": "Some of these results are doubtful; see the notes after them.", "values": {"infrared_active_lines": 30, "strongest_line_cm-1": 1134, "its_intensity_km_per_mol": 986, "total_intensity_km_per_mol": 7474, "highest_polar_longitudinal_frequency_cm-1": 1247, "lines": [{"frequency_cm-1": 85, "symmetry": "Ag", "relative_intensity": null, "raman_active": true, "kinetic_energy": "Ca 73%, O 23%"}, {"frequency_cm-1": 109, "symmetry": "Ag", "relative_intensity": null, "raman_active": true, "kinetic_energy": "O 46%, Ni 23%, Ca 23%"}, {"frequency_cm-1": 117, "symmetry": "Au", "relative_intensity": 10, "raman_active": false, "kinetic_energy": "Ca 54%, O 30%"}, {"frequency_cm-1": 127, "symmetry": "Ag", "relative_intensity": null, "raman_active": true, "kinetic_energy": "O 49%, P 24%, Ca 22%"}, {"frequency_cm-1": 129, "symmetry": "Au", "relative_intensity": 11, "raman_active": false, "kinetic_energy": "Ca 63%, O 19%"}, {"frequency_cm-1": 138, "symmetry": "Ag", "relative_intensity": null, "raman_active": true, "kinetic_energy": "O 63%, Ni 21%"}, {"frequency_cm-1": 160, "symmetry": "Ag", "relative_intensity": null, "raman_active": true, "kinetic_energy": "Ni 41%, O 27%, P 18%"}, {"frequency_cm-1": 165, "symmetry": "Au", "relative_intensity": 3, "raman_active": false, "kinetic_energy": "O 87%", "motion": "bends P₂O₇ groups"}, {"frequency_cm-1": 174, "symmetry": "Ag", "relative_intensity": null, "raman_active": true, "kinetic_energy": "O 52%, Ni 28%, P 17%"}, {"frequency_cm-1": 187, "symmetry": "Au", "relative_intensity": 5, "raman_active": false, "kinetic_energy": "O 54%, Ni 28%, P 17%", "motion": "turns P₂O₇ groups"}, {"frequency_cm-1": 187, "symmetry": "Ag", "relative_intensity": null, "raman_active": true, "kinetic_energy": "O 47%, Ni 19%, P 18%"}, {"frequency_cm-1": 192, "symmetry": "Ag", "relative_intensity": null, "raman_active": true, "kinetic_energy": "Ni 68%, O 17%"}, {"frequency_cm-1": 207, "symmetry": "Au", "relative_intensity": 8, "raman_active": false, "kinetic_energy": "O 58%, Ni 24%"}, {"frequency_cm-1": 207, "symmetry": "Au", "relative_intensity": 4, "raman_active": false, "kinetic_energy": "Ni 41%, O 34%, Ca 23%"}, {"frequency_cm-1": 209, "symmetry": "Ag", "relative_intensity": null, "raman_active": true, "kinetic_energy": "O 66%, P 16%"}, {"frequency_cm-1": 222, "symmetry": "Ag", "relative_intensity": null, "raman_active": true, "kinetic_energy": "O 76%"}, {"frequency_cm-1": 226, "symmetry": "Au", "relative_intensity": 16, "raman_active": false, "kinetic_energy": "O 50%, Ni 38%"}, {"frequency_cm-1": 247, "symmetry": "Au", "relative_intensity": 19, "raman_active": false, "kinetic_energy": "O 53%, Ni 31%"}, {"frequency_cm-1": 250, "symmetry": "Ag", "relative_intensity": null, "raman_active": true, "kinetic_energy": "O 54%, Ca 22%, Ni 21%"}, {"frequency_cm-1": 257, "symmetry": "Au", "relative_intensity": 19, "raman_active": false, "kinetic_energy": "O 45%, Ca 19%, Ni 19%"}, {"frequency_cm-1": 258, "symmetry": "Ag", "relative_intensity": null, "raman_active": true, "kinetic_energy": "Ca 42%, O 33%"}, {"frequency_cm-1": 261, "symmetry": "Ag", "relative_intensity": null, "raman_active": true, "kinetic_energy": "O 68%, Ni 17%", "motion": "stretches Ni–O"}, {"frequency_cm-1": 269, "symmetry": "Au", "relative_intensity": 4, "raman_active": false, "kinetic_energy": "O 79%"}, {"frequency_cm-1": 271, "symmetry": "Au", "relative_intensity": 6, "raman_active": false, "kinetic_energy": "O 73%"}, {"frequency_cm-1": 281, "symmetry": "Ag", "relative_intensity": null, "raman_active": true, "kinetic_energy": "O 68%, Ni 16%"}, {"frequency_cm-1": 323, "symmetry": "Au", "relative_intensity": 19, "raman_active": false, "kinetic_energy": "O 50%, Ca 34%"}, {"frequency_cm-1": 331, "symmetry": "Ag", "relative_intensity": null, "raman_active": true, "kinetic_energy": "O 56%, Ca 33%"}, {"frequency_cm-1": 355, "symmetry": "Ag", "relative_intensity": null, "raman_active": true, "kinetic_energy": "O 84%", "motion": "bends P₂O₇ groups"}, {"frequency_cm-1": 361, "symmetry": "Au", "relative_intensity": 2, "raman_active": false, "kinetic_energy": "O 82%", "motion": "bends P₂O₇ groups"}, {"frequency_cm-1": 371, "symmetry": "Au", "relative_intensity": 2, "raman_active": false, "kinetic_energy": "O 87%", "motion": "bends P₂O₇ groups"}, {"frequency_cm-1": 386, "symmetry": "Ag", "relative_intensity": null, "raman_active": true, "kinetic_energy": "O 86%", "motion": "bends P₂O₇ groups"}, {"frequency_cm-1": 408, "symmetry": "Ag", "relative_intensity": null, "raman_active": true, "kinetic_energy": "O 89%", "motion": "bends P₂O₇ groups"}, {"frequency_cm-1": 416, "symmetry": "Au", "relative_intensity": 7, "raman_active": false, "kinetic_energy": "O 91%", "motion": "bends P₂O₇ groups"}, {"frequency_cm-1": 426, "symmetry": "Ag", "relative_intensity": null, "raman_active": true, "kinetic_energy": "O 96%", "motion": "bends P₂O₇ groups"}, {"frequency_cm-1": 441, "symmetry": "Au", "relative_intensity": 2, "raman_active": false, "kinetic_energy": "O 89%", "motion": "bends P₂O₇ groups"}, {"frequency_cm-1": 485, "symmetry": "Ag", "relative_intensity": null, "raman_active": true, "kinetic_energy": "O 88%", "motion": "bends P₂O₇ groups"}, {"frequency_cm-1": 490, "symmetry": "Au", "relative_intensity": 10, "raman_active": false, "kinetic_energy": "O 83%, P 17%", "motion": "bends P₂O₇ groups"}, {"frequency_cm-1": 521, "symmetry": "Ag", "relative_intensity": null, "raman_active": true, "kinetic_energy": "O 76%, P 21%", "motion": "bends P₂O₇ groups"}, {"frequency_cm-1": 536, "symmetry": "Au", "relative_intensity": 50, "raman_active": false, "kinetic_energy": "O 67%, P 32%", "motion": "bends P₂O₇ groups"}, {"frequency_cm-1": 543, "symmetry": "Au", "relative_intensity": 21, "raman_active": false, "kinetic_energy": "O 71%, P 28%", "motion": "bends P₂O₇ groups"}, {"frequency_cm-1": 544, "symmetry": "Ag", "relative_intensity": null, "raman_active": true, "kinetic_energy": "O 81%, P 19%", "motion": "bends P₂O₇ groups"}, {"frequency_cm-1": 545, "symmetry": "Au", "relative_intensity": 15, "raman_active": false, "kinetic_energy": "O 83%, P 16%", "motion": "bends P₂O₇ groups"}, {"frequency_cm-1": 558, "symmetry": "Au", "relative_intensity": 13, "raman_active": false, "kinetic_energy": "O 78%, P 22%", "motion": "bends P₂O₇ groups"}, {"frequency_cm-1": 563, "symmetry": "Ag", "relative_intensity": null, "raman_active": true, "kinetic_energy": "O 68%, P 32%", "motion": "bends P₂O₇ groups"}, {"frequency_cm-1": 583, "symmetry": "Ag", "relative_intensity": null, "raman_active": true, "kinetic_energy": "O 73%, P 25%", "motion": "bends P₂O₇ groups"}, {"frequency_cm-1": 608, "symmetry": "Au", "relative_intensity": 5, "raman_active": false, "kinetic_energy": "O 79%, P 20%", "motion": "bends P₂O₇ groups"}, {"frequency_cm-1": 616, "symmetry": "Ag", "relative_intensity": null, "raman_active": true, "kinetic_energy": "O 77%, P 21%", "motion": "bends P₂O₇ groups"}, {"frequency_cm-1": 737, "symmetry": "Au", "relative_intensity": 12, "raman_active": false, "kinetic_energy": "P 51%, O 49%", "motion": "stretches P–O symmetrically"}, {"frequency_cm-1": 757, "symmetry": "Ag", "relative_intensity": null, "raman_active": true, "kinetic_energy": "O 53%, P 46%", "motion": "stretches P–O symmetrically"}, {"frequency_cm-1": 936, "symmetry": "Au", "relative_intensity": 66, "raman_active": false, "kinetic_energy": "O 82%, P 18%", "motion": "stretches P–O"}, {"frequency_cm-1": 938, "symmetry": "Ag", "relative_intensity": null, "raman_active": true, "kinetic_energy": "O 84%, P 16%", "motion": "stretches P–O"}, {"frequency_cm-1": 995, "symmetry": "Au", "relative_intensity": 70, "raman_active": false, "kinetic_energy": "O 76%, P 24%", "motion": "stretches P–O"}, {"frequency_cm-1": 1031, "symmetry": "Ag", "relative_intensity": null, "raman_active": true, "kinetic_energy": "O 83%, P 17%", "motion": "stretches P–O"}, {"frequency_cm-1": 1039, "symmetry": "Ag", "relative_intensity": null, "raman_active": true, "kinetic_energy": "O 76%, P 24%", "motion": "stretches P–O antisymmetrically"}, {"frequency_cm-1": 1042, "symmetry": "Au", "relative_intensity": 61, "raman_active": false, "kinetic_energy": "O 85%, P 15%", "motion": "stretches P–O antisymmetrically"}, {"frequency_cm-1": 1057, "symmetry": "Au", "relative_intensity": 77, "raman_active": false, "kinetic_energy": "O 69%, P 31%", "motion": "stretches P–O"}, {"frequency_cm-1": 1059, "symmetry": "Ag", "relative_intensity": null, "raman_active": true, "kinetic_energy": "O 64%, P 36%", "motion": "stretches P–O"}, {"frequency_cm-1": 1083, "symmetry": "Ag", "relative_intensity": null, "raman_active": true, "kinetic_energy": "O 59%, P 41%", "motion": "stretches P–O antisymmetrically"}, {"frequency_cm-1": 1104, "symmetry": "Au", "relative_intensity": 82, "raman_active": false, "kinetic_energy": "O 57%, P 43%", "motion": "stretches P–O antisymmetrically"}, {"frequency_cm-1": 1132, "symmetry": "Ag", "relative_intensity": null, "raman_active": true, "kinetic_energy": "O 59%, P 41%", "motion": "stretches P–O antisymmetrically"}, {"frequency_cm-1": 1134, "symmetry": "Au", "relative_intensity": 100, "raman_active": false, "kinetic_energy": "O 59%, P 41%", "motion": "stretches P–O antisymmetrically"}, {"frequency_cm-1": 1176, "symmetry": "Au", "relative_intensity": 39, "raman_active": false, "kinetic_energy": "O 59%, P 41%", "motion": "stretches P–O antisymmetrically"}, {"frequency_cm-1": 1193, "symmetry": "Ag", "relative_intensity": null, "raman_active": true, "kinetic_energy": "O 60%, P 40%", "motion": "stretches P–O antisymmetrically"}]}, "structure": {"cell": {"a": 6.4, "b": 6.512, "c": 6.576, "alpha": 66.28, "beta": 87.6, "gamma": 82.68}, "sites": [["Ca", "2i", 0.1358, 0.2341, 0.3149], ["Ni", "2i", 0.3532, 0.4003, 0.7215], ["P", "2i", 0.1412, 0.7316, 0.2483], ["P", "2i", 0.3738, 0.8605, 0.8286], ["O", "2i", 0.0303, 0.3923, 0.7901], ["O", "2i", 0.0644, 0.8833, 0.3636], ["O", "2i", 0.2228, 0.8953, 0.0176], ["O", "2i", 0.2715, 0.7056, 0.7535], ["O", "2i", 0.3277, 0.5511, 0.3658], ["O", "2i", 0.3776, 0.1012, 0.656], ["O", "2i", 0.4113, 0.246, 0.0609]], "relaxed_in": "r²SCAN+U (U = 2.4 eV on Ni)", "starting_structure": "a measured one from the Crystallography Open Database"}, "ground_state": {"method": "r²SCAN+U", "program": "dft", "energy_above_hull_meV_per_atom": 5, "magnetic_order": "antiferromagnetic"}, "notes_on_the_results": {"notes": ["The second strongest line, at 1104 cm⁻¹, is 82% as strong as the strongest, so a small error could make them change places.", "The Born charges, as means over directions and each element's atoms, are 2.52 for Ca, 2.28 for Ni, 3.59 for P and −1.71 for O. A line's dipole needn't follow from the mean Born charges, since their principal values run from −3.22 to −1.03 for O."]}, "run_times": {"this_property": ["r²SCAN+U finite-difference Γ-point phonons with their ground state (44 atoms, 24 k-points, spin-polarised): 2.6 h on 16 vCPUs (AMD EPYC).", "r²SCAN+U single point with Berry-phase polarisation, 67 runs (44 atoms, 36 k-points, spin-polarised): 2.8 to 9.6 min each on 16 vCPUs, summing to 5.3 h.", "HSE06 single point (44 atoms, 8 k-points, spin-polarised): 52 s on 16 vCPUs (AMD EPYC).", "HSE06 DFPT permittivity and Born charges with their ground state (44 atoms, 8 k-points, spin-polarised): 31 min on 32 vCPUs (AMD EPYC).", "Together these used 143 vCPU-hours."]}}